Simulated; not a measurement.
{"formula": "Sc2Ir4GaSi3", "space_group": "P-4m2", "property": "optical response and colour of a metal", "method": {"name": "r²SCAN", "program": "dft", "known_error": "In our tests on 21 metals, its reflectance near 633 nm missed the measured one by 4 percentage points in the median, but by 19 to 28 in copper, TiN and AuAl₂, and in an earlier test by 38 in VN."}, "notes": ["The spectrum is that of independent particles, without local fields or spin–orbit coupling. The free electrons' damping isn't calculated, but taken as 0.1 eV. The transitions between bands are smeared by 0.1 eV, and their lifetimes, which would smooth peaks and dips, are left out.", "A reflectance is a flat surface's at normal incidence, and the colour is that of its mirror reflection in daylight. They and ε are means over polarisations. The film is free-standing and has that mean ε, and the sunlight is AM1.5G. The sphere is far smaller than the wavelength, and a value for a range is a mean over photon energy. The dip is the lowest clear local minimum from 390 to 750 nm, and its place is only rough.", "The lowest plasmon is taken as the first energy at which ε₁ rises through zero with an ε₂ under 2, or under 5 if that zero is sharp. The strongest peak of energy loss can lie far higher. Over 8 eV ε₁ often grazes zero, so the plasmon can be many eV wide, and another zero could have counted. Its energy hasn't been tested against measurement."], "structure": {"cell": {"a": 4.026, "c": 9.904}, "sites": [["Sc", "2g", 0, 0.5, 0.248], ["Ir", "1a", 0, 0, 0], ["Ir", "1b", 0.5, 0.5, 0], ["Ir", "2g", 0, 0.5, 0.6396], ["Ga", "1c", 0.5, 0.5, 0.5], ["Si", "1d", 0, 0, 0.5], ["Si", "2g", 0, 0.5, 0.8704]], "relaxed_in": "r²SCAN", "starting_structure": "a calculated one from the Alexandria database"}, "values": {"unscreened_plasma_energy_of_free_electrons_eV": 3.88, "least_unscreened_plasma_energy_over_polarisations_eV": 3.05, "polarisation_of_plasmon_and_onset": "across c", "lowest_plasmon_eV": 20.42, "interband_onset_eV": null, "reflectance_percent": {"450 nm": 48, "550 nm": 46, "633 nm": 52, "650 nm": 54}, "permittivity_at_633_nm": {"ε1": -0.3, "ε2": 16}, "dip_in_reflectance": {"wavelength_nm": 570, "reflectance_percent": 45}, "interband_ε2": {"0.5 eV": 52, "0.75 eV": 36, "1 eV": 33, "1.25 eV": 23, "1.5 eV": 23, "2 eV": 15, "3 eV": 16, "5 eV": 7.2}, "plasmonic_quality_−ε1/ε2_at_633_nm": 0.02, "colour_CIELAB": {"L*": 75, "a*": 2, "b*": -2, "C*": 3}, "sunlight_absorbed_by_an_opaque_piece_percent": 45, "daylight_through_a_10_nm_film_percent": 28, "width_of_hyperbolic_range_eV": 0.0, "absorption_of_a_small_sphere_in_water_um2_per_um3": {"400 to 700 nm": 14, "700 to 1350 nm": 5.9}, "mean_interband_ε2_from_800_to_2500_nm": 32}, "ground_state": {"method": "r²SCAN", "program": "dft", "energy_above_hull_meV_per_atom": 73, "magnetic_order": "none"}, "notes_on_the_results": {"notes": ["The free electrons' plasma energy is 3.88 eV (4.2 across c and 3.0 along c). The plasmon is given for light polarised across c, where the crystal conducts best. That polarisation's ε₁ first rises through zero at 1.14 eV, but with an ε₂ of 17 that is too damped to count as a plasmon. The lowest zero that is sharp, or has little loss, is the plasmon at 20.42 eV.", "For light polarised across c, the ε₂ of the transitions between bands is already over 1 at 0.3 eV, the lowest energy that is looked at, so no onset is given. A clear window, in which it stays under 1 just above the plasmon, is looked for only where the plasmon lies under 5 eV.", "At 633 nm, by axis, ε is 3.5 + 17i across c and −7.9 + 14i along c. Depending on the polarisation, it reflects 48% across c and 62% along c, a contrast of 14 points.", "The absorption of a small sphere of it in water has no strong, clear peak between 0.5 and 5 eV, but rises to 62 μm² per μm³ by 5 eV. The sphere's plasmon needs ε₁ near −3.5 and a small ε₂.", "From 3.38 eV to 4.59 eV, ε₁ is negative for one polarisation and positive for another, and that is the widest of several such stretches. But to count as hyperbolic it has to be larger in size than ε₂ in both, and no such range is 0.05 eV wide. Within that stretch it comes nearest at 3.72 eV, where ε is 2.3 + 9.7i across c and −3.4 + 12i along c."]}, "run_times": {"this_property": ["r²SCAN single point with independent-particle optics (10 atoms, 384 k-points, 192-point k-mesh for the optics, 140 bands, k·p interpolation between the k-points): 92 s on 4 vCPUs (Intel Xeon)."]}}